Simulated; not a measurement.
{"title": "A matched pair for the selective deposition of Mo: Mo(NMe₂)₄, with aniline as the inhibitor, on Mo(110) and on SiO₂", "precursor": "Mo(NMe₂)₄ [tetrakis(dimethylamido)molybdenum]", "inhibitor": "aniline", "co-reactant": "H₂ [hydrogen]", "series": ["Selective deposition: each precursor, after aniline, on two surfaces. The first is bare Mo(110), and the second is amorphous SiO₂ with 4.1 OH per nm²", "Selective deposition: Mo(NMe₂)₄ [tetrakis(dimethylamido)molybdenum], after each inhibitor, on two surfaces. The first is bare Mo(110), and the second is amorphous SiO₂ with 4.1 OH per nm²"], "method": "Plane-wave PAW DFT, on periodic slabs. Learned potentials quenched any glass and proposed the poses and paths, and r²SCAN+rVV10 refined the lowest, so it gives the structures, bond lengths and charges. The other functionals' energies are single points on those structures, with hybrids only where the slab has a gap. A lower pose or path may exist, and only a few sorts of first reaction were searched. On a layer those were up to three sorts at what is left of the surface, and one attack on the inhibitor.", "known_errors": "Such calculations failed our test of whether they predict a measured selectivity. A kinetic rule, which we fixed beforehand, turned their energies into a call of growth on one surface, on the other, or with no selectivity. It was right for 22 of 50 published cases (44%), where always saying “no selectivity” is right for 25. Of the 25 selective cases it got 6 and had 3 backwards, and it called 9 of the other 25 selective. Where all the functionals agreed it was right for 19 of 38. On 24 further cases it got 11, as does that same guess. This tests the slabs, the energies and that rule together, and says nothing of any one energy's accuracy. The simpler comparisons of rates that are given here weren't tested themselves, and neither they nor the methods' agreement should be read as a forecast of whether or where a film grows. Each surface is one small, ideal patch, which is taken to stay as it is. A rate is that of the most reactive site that was found, however scarce, so a face with few such sites can seem as reactive as one with many. Steps, grain boundaries, dirt, later reactions, the precursor's decomposition in the gas and the growth of nuclei are left out, so a ratio of first steps' rates isn't a film's selectivity. This method's transition states missed our check against measurements: r²SCAN+rVV10 put 18 of 19, mostly of small molecules on silicon and metals, lower against the gas than experiments do, and was off by 0.38 eV on average (76% of their mean size, or 3.7 decades in a rate at 250 °C), and rev-vdW-DF2 by 0.30 eV (59%). A second check judged r²SCAN+rVV10's mean errors by pass marks that we fixed beforehand. Its measurements are mostly of small molecules, and its desorptions mostly of weakly bound ones, near 200 K. The 55 free-energy barriers to desorption from metals were 22% off, mostly too high, which passes, but is no better than guessing one value for all (rev-vdW-DF2 was 30% off, mostly too low, and misses). Without Au and Ag r²SCAN+rVV10's error is 32%, which would miss. The 31 on bare oxides and graphite were 18% off, which passes (rev-vdW-DF2 was 29% off, and misses). The 20 prefactors of desorption were 1.5 decades off, mostly too high, which only just passes, but is no better than guessing one value for all. The 16 free-energy barriers to a first reaction on metals were 26% off, mostly too low, which misses (rev-vdW-DF2 was 26% off, mostly too low, and misses). The 14 free-energy barriers to a layer's decomposition on metals were 51% off, mostly too high, which misses, and is no better than guessing one value for all (rev-vdW-DF2 was 50% off, and misses). The worst was four times too high, in a perfect layer that left its fragments no free site, and 3 more layers gave no value. The 10 chances that a precursor reacts at a collision were 4.2 decades off, too high in 8, which misses, and is no better than guessing one value for all (rev-vdW-DF2 was 4.0 decades off, too high in 8, and misses). About half of those references are our estimates from the dose that saturates a face, whereas the calculation is for its best site. The 12 chances that H₂ or CH₄ reacts at a collision with a metal were 1.6 decades off, too high in 12, which passes (rev-vdW-DF2 was 1.0 decades off, too high in 10, and passes). The 43 full layers' densities were 27% off, which misses. On metals the outcome was right for 42 of 43 molecules that react on heating, and 18 of 27 that leave whole, which misses. Another 5 of its slowest cases hadn't ended. No rate was checked for a precursor of Mo, Ru or Hf, on a native oxide, or for any precursor on a layer. The SiO₂ slab isn't in its lowest form. The values here count from the slab as it was prepared, unless they say otherwise.", "definitions": "Energies are electronic ones, in eV, with no zero-point term. A binding energy, a top and a reaction energy count from the surface and the molecule apart, and are negative where they lie lower. A reaction's top is its highest saddle, or what stands in for one, and its products may lie higher still. Its barrier is that top above the whole molecule's bound state, as it's given. No barrier was searched between that state and the gas or a path's start, so the desorption barrier is taken as the binding's size. A reaction's values are those of the site where its path was followed, and its product may lie lower at another. A table of the fastest reaction's rates takes each method's own fastest at each temperature. But on a layer each reaction's way in from the gas was followed too, and gives the top where it's the harder step. A layer's loss counts from the intact layer, with any co-reactant apart. It's that of one of the better-held molecules, so a weaker one may go sooner, and the last ones later. A method that has no value for it is given r²SCAN+rVV10's in the fates. Those and the uptakes are a freshly dosed layer's, before any co-reactant. A star marks what is bound to the surface, and ·H a molecule or ligand that has taken up a hydrogen.", "rates": {"about": "Rates are by transition-state theory, from each named method's energies on r²SCAN+rVV10's structures, with a value for each temperature. The spread is the range of the methods' logarithms. rev-vdW-DF2 and optB88-vdW are close kin, so their agreement shows little. Gases are ideal, with their translation, rigid rotation, symmetry number and spin. Calculated vibrations are r²SCAN+rVV10's harmonic ones, of the whole molecule and of the surface's light atoms that it engages. A small imaginary one counts as real, and any under 50 cm⁻¹ is raised to that. Estimated vibrations come from a rule of ours, which turns a gas's rigid motions into soft vibrations and is fitted to calculated ones, so their prefactors are only typical ones. On 919 calculated states, most of them outside that fit, it misses the free energy's thermal part by 12% on average (about 13-fold in a rate at 280 °C), and by far more with bulky ligands, so it's shifted to match a like calculated state where there is one. For a bulky precursor that is bonded or reacting on an insulator's layer, that shift instead comes from fits of ours to how tightly its structure is held, made on about 4,000 calculated states. With each face left out in turn, they miss those states' thermal part by 5% on average (about threefold in a rate at 250 °C). They're less sure in the most crowded states, and at a top that is no saddle. On a conductor's layer the same fits are used, and are less sure, since they were made on insulators. They're corrected there by half of their mean miss on the clean face, for that precursor or else for others. Every site is taken to cover 0.2 nm², to match the calculated one, to ignore its neighbours and to trap each molecule that strikes it while it's empty. Desorption follows from that by detailed balance. “At once” marks a constant over kT/h, about 10¹³ s⁻¹, where this theory fails and no spread is given. A reaction's rate is how fast an unreacted site is converted for good, if that were its only reaction. A product can fall back until its by-product leaves, or until a further step uses it up, which is assumed to take a second. Only the time that a site spends unreacted is counted, so a rate can exceed that step's. A reaction with no barrier, whose product lies below the bound molecule, is taken straight from the gas, with no wait as that molecule, so its rate is an upper limit. A layer's group that leaves as a molecule counts as lost only once it's in the gas. An H atom that splits off an arriving molecule on a metal is assumed not to return. The rate includes the wait for a molecule, so it can't exceed the collisions, and methods that all reach that limit may still differ on the barrier. Tunnelling, other conformers and a weakly bound molecule's free gliding are left out, so the spread isn't the whole error. These are single steps on an ideal face, and not rates of growth.", "celsius": [150, 250, 350], "pressures_Pa": {"precursor": 10, "inhibitor": 100, "co-reactant": 100}}, "surfaces": {"Mo(110)": {"is": "bare Mo(110)", "work_function_eV": {"r²SCAN+rVV10": 4.74}}, "SiO₂": {"is": "amorphous SiO₂ with 4.1 OH per nm²", "note": "This is one patch of 1.5 nm² of one glass, whose sites differ from each other and from other patches'. It has strained small rings, and hollows about 5 Å deep.", "slab's_band_edges_from_the_vacuum_eV": {"r²SCAN+rVV10": {"highest_filled": -8.15, "lowest_empty": -1.93}, "HSE06-D3(BJ)": {"highest_filled": -9.09, "lowest_empty": -1.75}}}}, "precursor_on_the_clean_surfaces": {"Mo(110)": {"cell": "1.12 nm², 64 atoms before the gas, 3×3 k-points and 510 eV", "doubts": ["Some of these results are doubtful; see the notes after them."], "whole_molecule": {"held_by": "4 bonds between its Mo and the face's Mo and 3 bonds between its N and the face's Mo", "shortest_distances_Å": {"its Mo to the face's Mo": 2.58, "its N to the face's Mo": 2.17}, "its_most_stretched_bond": "Mo–N, by 21%", "bader_charge_of_the_bound_molecule_e": -1.09, "binding_energy_eV": {"r²SCAN+rVV10": -4.32, "rev-vdW-DF2": -3.89, "optB88-vdW": -3.87, "spread": "0.45 eV (10%)"}, "vibrations": "calculated", "desorption": {"log10_prefactor_per_second_at_250_C": 22.2, "log10_rate_constant_per_second": {"r²SCAN+rVV10": [-28.9, -19.1, -12.5], "rev-vdW-DF2": [-23.8, -15.0, -9.1], "optB88-vdW": [-23.6, -14.8, -8.9], "spread": [5.3, 4.3, 3.6]}}}, "fastest_reaction_by_r²SCAN+rVV10_at_250_C": {"equation": "Mo(NMe₂)₄ → C₈H₂₃MoN₄* + H*, by C–H scission", "doubts": ["Some of these results are doubtful; see the notes after them."], "sort": "scission of one of its C–H bonds", "lengths_at_its_top_Å": {"C–H, parting": 1.52}, "bader_charge_of_the_gas's_atoms_at_its_end_e": -1.89, "barrier_eV": {"r²SCAN+rVV10": 0.38, "rev-vdW-DF2": 0.35, "optB88-vdW": 0.45, "spread": "0.10 eV (26%)"}, "top_eV": {"r²SCAN+rVV10": -3.94, "rev-vdW-DF2": -3.54, "optB88-vdW": -3.42, "spread": "0.52 eV (13%)"}, "vibrations": "calculated and estimated", "log10_prefactor_per_second_at_250_C": 13.0, "notes_on_the_results": {"doubts": ["Its reaction energy is that of a lower form of the product, to which no way was calculated."]}}, "log10_rate_of_the_fastest_reaction_per_site_per_second": {"r²SCAN+rVV10": [4.2, 4.1, 4.1], "rev-vdW-DF2": [4.2, 4.1, 4.1], "optB88-vdW": [4.2, 4.1, 4.1], "spread": [0.0, 0.0, 0.0]}, "other_reactions": [{"equation": "Mo(NMe₂)₄ → Mo(NMe₂)₃* + NMe₂*", "doubts": ["Some of these results are doubtful; see the notes after them."], "notes_on_the_results": {"doubts": ["One of its bonds parts where no saddle was located, so its saddle is that of another stage."]}}], "notes_on_the_results": {"doubts": ["The bound molecule has a bond far longer than in the gas (Mo–N, by 21%), so it's only loosely called whole."]}}, "SiO₂": {"cell": "1.45 nm², 101 atoms before the gas, 1×1 k-points and 540 eV", "whole_molecule": {"held_by": "2 hydrogen bonds between its N and the face's H", "shortest_distances_Å": {"its N to the face's H": 1.6}, "bader_charge_of_the_bound_molecule_e": 0.19, "binding_energy_eV": {"r²SCAN+rVV10": -1.38, "rev-vdW-DF2": -1.27, "optB88-vdW": -1.58, "HSE06-D3(BJ)": -1.42, "ωB97M-V": -1.3, "spread": "0.31 eV (22%)"}, "vibrations": "calculated", "desorption": {"log10_prefactor_per_second_at_250_C": 19.6, "log10_rate_constant_per_second": {"r²SCAN+rVV10": [4.1, 7.1, 9.1], "rev-vdW-DF2": [5.4, 8.1, 10.0], "optB88-vdW": [1.8, 5.2, 7.5], "HSE06-D3(BJ)": [3.7, 6.7, 8.8], "ωB97M-V": [5.1, 7.9, 9.8], "spread": [3.6, 2.9, 2.5]}}}, "fastest_reaction_by_r²SCAN+rVV10_at_250_C": {"equation": "O–H* + Mo(NMe₂)₄ → O–Mo(NMe₂)₃* + HNMe₂", "doubts": ["Some of these results are doubtful; see the notes after them."], "sort": "exchange of its NMe₂ with the face's O–H", "reaction_energy_with_the_by_product_in_the_gas_eV": {"r²SCAN+rVV10": -1.19, "rev-vdW-DF2": -1.06, "optB88-vdW": -1.35, "HSE06-D3(BJ)": -1.28, "ωB97M-V": -1.29, "spread": "0.29 eV (24%)"}, "desorption_barrier_of_the_by_product_eV": {"r²SCAN+rVV10": 0.58, "rev-vdW-DF2": 0.45, "optB88-vdW": 0.6, "HSE06-D3(BJ)": 0.39, "ωB97M-V": 0.6, "spread": "0.21 eV (36%)"}, "vibrations": "calculated", "notes_on_the_results": {"doubts": ["No barrier was found on the path to its product, so its rate is an upper limit."]}}, "log10_rate_of_the_fastest_reaction_per_site_per_second": {"r²SCAN+rVV10": [4.2, 4.1, 4.1], "rev-vdW-DF2": [4.2, 4.1, 4.1], "optB88-vdW": [4.2, 4.1, 4.1], "HSE06-D3(BJ)": [4.2, 4.1, 4.1], "ωB97M-V": [4.2, 4.1, 4.1], "spread": [0.0, 0.0, 0.0]}}}, "inhibitor_on_the_clean_surfaces": {"Mo(110)": {"cell": "1.12 nm², 64 atoms before the gas, 3×3 k-points and 510 eV", "whole_molecule": {"held_by": "10 bonds between its C and the face's Mo and 1 bond between its N and the face's Mo", "shortest_distances_Å": {"its C to the face's Mo": 2.2, "its N to the face's Mo": 2.3}, "its_most_stretched_bond": "C–C, by 5%", "bader_charge_of_the_bound_molecule_e": -0.97, "binding_energy_eV": {"r²SCAN+rVV10": -3.47, "rev-vdW-DF2": -3.16, "optB88-vdW": -2.94, "spread": "0.53 eV (15%)"}, "vibrations": "calculated", "desorption": {"log10_prefactor_per_second_at_250_C": 19.2, "log10_rate_constant_per_second": {"r²SCAN+rVV10": [-22.3, -14.3, -9.0], "rev-vdW-DF2": [-18.6, -11.3, -6.4], "optB88-vdW": [-16.0, -9.2, -4.7], "spread": [6.3, 5.1, 4.3]}}}, "fastest_reaction_by_r²SCAN+rVV10_at_250_C": {"equation": "aniline → NHPh* + H*, by N–H scission", "doubts": ["Some of these results are doubtful; see the notes after them."], "sort": "scission of its N–H bond", "lengths_at_its_top_Å": {"N–H, parting": 1.4}, "bader_charge_of_the_gas's_atoms_at_its_end_e": -1.69, "barrier_eV": {"r²SCAN+rVV10": 0.92, "rev-vdW-DF2": 0.9, "optB88-vdW": 0.92, "spread": "0.02 eV (2%)"}, "vibrations": "calculated", "log10_prefactor_per_second_at_250_C": 13.4, "notes_on_the_results": {"doubts": ["By r²SCAN+rVV10 at 250 °C its H could return within a second, so its rate holds only if that H is carried off.", "Its reaction energy is that of a lower form of the product, to which no way was calculated."]}}, "log10_rate_of_the_fastest_reaction_per_site_per_second": {"r²SCAN+rVV10": [4.4, 5.3, 5.3], "rev-vdW-DF2": [4.6, 5.3, 5.3], "optB88-vdW": [4.4, 5.3, 5.3], "spread": [0.2, 0.0, 0.0]}, "other_reactions": [{"equation": "aniline → C₆H₆N* + H*, by C–H scission"}]}, "SiO₂": {"cell": "1.45 nm², 101 atoms before the gas, 1×1 k-points and 540 eV", "whole_molecule": {"held_by": "1 hydrogen bond between its N and the face's H", "shortest_distances_Å": {"its N to the face's H": 1.73}, "bader_charge_of_the_bound_molecule_e": 0.11, "binding_energy_eV": {"r²SCAN+rVV10": -1.13, "rev-vdW-DF2": -1.03, "optB88-vdW": -1.3, "HSE06-D3(BJ)": -1.16, "ωB97M-V": -1.17, "spread": "0.27 eV (24%)"}, "vibrations": "calculated", "desorption": {"log10_prefactor_per_second_at_250_C": 17.4, "log10_rate_constant_per_second": {"r²SCAN+rVV10": [5.1, 7.5, 9.0], "rev-vdW-DF2": [6.3, 8.5, 9.9], "optB88-vdW": [3.1, 5.8, 7.7], "HSE06-D3(BJ)": [4.7, 7.2, 8.8], "ωB97M-V": [4.7, 7.1, 8.7], "spread": [3.2, 2.7, 2.2]}}}, "fastest_reaction_by_r²SCAN+rVV10_at_250_C": {"equation": "OH* + aniline → NHPh* + H₂O", "doubts": ["Some of these results are doubtful; see the notes after them."], "sort": "condensation of its N–H with the face's O–H group", "lengths_at_its_top_Å": {"N–H, parting": 1.34, "O–H, parting": 1.34, "Si–N, forming": 1.85, "H–O, forming": 1.18}, "barrier_eV": {"r²SCAN+rVV10": 1.66, "rev-vdW-DF2": 1.54, "optB88-vdW": 1.68, "HSE06-D3(BJ)": 1.67, "ωB97M-V": 1.8, "spread": "0.26 eV (16%)"}, "desorption_barrier_of_the_by_product_eV": {"r²SCAN+rVV10": 0.5, "rev-vdW-DF2": 0.38, "optB88-vdW": 0.46, "HSE06-D3(BJ)": 0.39, "ωB97M-V": 0.47, "spread": "0.12 eV (24%)"}, "vibrations": "calculated", "log10_prefactor_per_second_at_250_C": 11.8, "notes_on_the_results": {"doubts": ["An approximate top stands in for its transition state, so its rate is rough.", "Its top is a saddle that a separate search of ours found, and wasn't converged again here."]}}, "log10_rate_of_the_fastest_reaction_per_site_per_second": {"r²SCAN+rVV10": [-6.4, -4.9, -4.1], "rev-vdW-DF2": [-5.8, -4.7, -4.0], "optB88-vdW": [-6.5, -3.6, -3.0], "HSE06-D3(BJ)": [-6.5, -4.7, -4.0], "ωB97M-V": [-8.1, -5.9, -5.0], "spread": [2.3, 2.3, 2.0]}, "other_reactions": [{"equation": "aniline → NHPh* + H*, by N–H scission, opening one of the face's Si–O bonds", "r²SCAN+rVV10": {"reaction_energy_eV": -0.46}, "notes_on_the_results": {"doubts": ["At 250 °C its product mostly falls back."]}}]}}, "inhibitor_layers": {"Mo(110)": {"form": "a layer of C₆H₆N from aniline, held by N–Mo and C–Mo bonds (aniline → C₆H₆N* + ½ H₂)", "molecules_in_the_cell": 4, "molecules_per_nm2": 2.6, "height_Å": 2.8, "bonds_to_the_face": {"N–Mo": {"for_each_molecule": 2.2, "mean_Å": 2.29}, "C–Mo": {"for_each_molecule": 9.5, "mean_Å": 2.43}}, "share_of_the_face_hidden_from_above": 0.93, "widest_opening_from_above_Å": 1.1, "widest_opening_with_one_missing_Å": 4.7, "energy_of_adding_the_first_eV": {"r²SCAN+rVV10": -3.3, "rev-vdW-DF2": -3.06, "optB88-vdW": -2.84, "spread": "0.46 eV (14%)"}, "loss_by_H₂": {"equation": "C₆H₆N* + H₂ → aniline + H*", "doubts": ["Some of these results are doubtful; see the notes after them."], "top_eV": {"r²SCAN+rVV10": 1.12, "rev-vdW-DF2": 1.14, "optB88-vdW": 1.23, "spread": "0.11 eV (10%)"}, "note": "In r²SCAN+rVV10 its top is crossed far faster than this, and the rate is set by the escape of what leaves.", "reaction_energy_with_the_by_product_adsorbed_eV": {"r²SCAN+rVV10": -0.27, "rev-vdW-DF2": -0.11, "optB88-vdW": -0.04, "spread": "0.23 eV (85%)"}, "reaction_energy_with_the_by_product_in_the_gas_eV": {"r²SCAN+rVV10": 2.42, "rev-vdW-DF2": 2.2, "optB88-vdW": 2.02, "spread": "0.40 eV (17%)"}, "the_same_with_the_product_settled_to_a_lower_form_which_the_rates_do_not_use_eV": {"r²SCAN+rVV10": 2.03, "rev-vdW-DF2": 1.83, "optB88-vdW": 1.66, "spread": "0.37 eV (18%)"}, "vibrations": "calculated", "notes_on_the_results": {"doubts": ["A stretch of its way has no located saddle, and a higher one may lie there.", "One of its bonds parts where no saddle was located, so its saddle is that of another stage.", "The layer is crowded, in that its weakest molecule gains 0.5 eV less than a lone one in r²SCAN+rVV10. Any one molecule's loss can relieve that, so a fast loss may only thin the layer."]}}}, "SiO₂": {"form": "a layer of C₆H₆N from aniline, held by N–Si bonds, in place of some of the face's OH (aniline + OH* → C₆H₆N* + H₂O)", "molecules_in_the_cell": 5, "molecules_per_nm2": 3.4, "height_Å": 3.9, "bonds_to_the_face": {"N–Si": {"mean_Å": 1.7}}, "hydrogen_bonds": {"the face's O–H to its N": {"for_each_molecule": 0.2, "mean_Å": 1.78}, "its N–H to the face's O": {"for_each_molecule": 0.2, "mean_Å": 2.17}}, "share_of_the_face_hidden_from_above": 0.81, "widest_opening_from_above_Å": 3.2, "widest_opening_with_one_missing_Å": 4.3, "energy_of_adding_the_first_eV": {"r²SCAN+rVV10": 0.11, "rev-vdW-DF2": 0.12, "optB88-vdW": -0.07, "HSE06-D3(BJ)": -0.05, "ωB97M-V": 0.0, "spread": "0.19 eV (173%)"}, "notes_on_the_results": {"doubts": ["By r²SCAN+rVV10 this form wouldn't be taken up in 100 s at 100 Pa and then stay for a second, between 100 and 300 °C, so the layer may not form.", "At 200 °C, with the inhibitor at 100 Pa and what it gives off at 0.1 Pa, this layer's free energy is about 0.4 eV a cell above that of a layer of 1 molecule, by r²SCAN+rVV10 and a lone molecule's thermal terms. So it would fill only with more of the inhibitor, or less of that gas."]}}}, "precursor_on_a_full_layer": {"SiO₂": "It wasn't calculated, since this layer isn't shown to stay at any of these temperatures, by any of the methods."}, "precursor_on_a_layer_with_one_molecule_missing": {"Mo(110)": {"whole_molecule": {"held_by": "no bond or hydrogen bond, going by distances", "shortest_distances_Å": {"its H to an inhibitor's H": 1.93}, "height_of_its_Mo_above_the_undisturbed_layer's_highest_heavy_atom_Å": 3.3, "bader_charge_of_the_bound_molecule_e": 0.11, "binding_energy_eV": {"r²SCAN+rVV10": -1.01, "rev-vdW-DF2": -0.84, "optB88-vdW": -1.09, "spread": "0.25 eV (25%)"}, "vibrations": "estimated", "desorption": {"log10_prefactor_per_second_at_250_C": 18.6, "log10_rate_constant_per_second": {"r²SCAN+rVV10": [7.9, 10.0, 11.4], "rev-vdW-DF2": [9.9, 11.6, 12.7], "optB88-vdW": [6.9, 9.2, 10.7], "spread": [3.0, 2.4, 2.0]}}}, "fastest_reaction_by_r²SCAN+rVV10_at_250_C": {"equation": "[C₆H₅N]H* + Mo(NMe₂)₄ → [C₆H₅N]Mo(NMe₂)₃* + HNMe₂, where the inhibitor's group is in square brackets", "doubts": ["Some of these results are doubtful; see the notes after them."], "sort": "an attack at the inhibitor's own N–H", "lengths_at_its_top_Å": {"N–H, parting": 1.28, "H–N, forming": 1.34, "Mo–N, forming": 2.06}, "barrier_eV": {"r²SCAN+rVV10": 0.26, "rev-vdW-DF2": 0.31, "optB88-vdW": 0.35, "spread": "0.09 eV (35%)"}, "top_eV": {"r²SCAN+rVV10": -0.75, "rev-vdW-DF2": -0.53, "optB88-vdW": -0.75, "spread": "0.22 eV (29%)"}, "reaction_energy_with_the_by_product_in_the_gas_eV": {"r²SCAN+rVV10": -0.78, "rev-vdW-DF2": -0.6, "optB88-vdW": -0.76, "spread": "0.18 eV (23%)"}, "vibrations": "estimated", "log10_prefactor_per_second_at_250_C": 11.4, "notes_on_the_results": {"doubts": ["Its saddle wasn't followed down to the reactants and the products."]}}, "log10_rate_of_the_fastest_reaction_per_site_per_second": {"r²SCAN+rVV10": [4.2, 4.0, 3.3], "rev-vdW-DF2": [3.7, 2.2, 1.2], "optB88-vdW": [4.2, 4.0, 3.2], "spread": [0.5, 1.8, 2.1]}, "other_reactions": [{"equation": "Mo(NMe₂)₄ → Mo(NMe₂)₃* + NMe₂*", "doubts": ["Some of these results are doubtful; see the notes after them."], "notes_on_the_results": {"doubts": ["At 250 °C its product mostly falls back.", "Its saddle wasn't followed down to the reactants and the products."]}}, {"equation": "Mo(NMe₂)₄ → C₈H₂₃MoN₄* + H*, by C–H scission", "r²SCAN+rVV10": {"top_eV": -0.41}}]}, "SiO₂": "It wasn't calculated, since this layer isn't shown to stay at any of these temperatures, by any of the methods."}, "run_times": {"about": "Measured hours of all the calculations that this pair draws on, most of which other records share. A card is a GPU.", "programs": ["dft", "dft", "PET-MAD-S 1.6.0", "simple-dftd3 1.7"], "r²SCAN+rVV10": {"core_hours": 1319.83, "card_hours": 0.94}, "rev-vdW-DF2": {"core_hours": 195.39}, "optB88-vdW": {"core_hours": 213.65}, "HSE06-D3(BJ)": {"core_hours": 2.76, "card_hours": 0.12}, "ωB97M-V": {"core_hours": 6.95, "card_hours": 0.24}, "searches, and other runs": {"core_hours": 426.6, "card_hours": 0.28}}}